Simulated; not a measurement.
{"material": "YB₁₂ on H-terminated diamond(001)", "family": "contacts to diamond", "design": {"semiconductor": "diamond", "face": "(001)", "contact": "YB12", "termination": "H"}, "name": "YB₁₂ on H-terminated diamond(001)", "semiconductor": "diamond", "semiconductor_face": "(001)", "contact": "YB12", "contact_structure": "relaxed from COD 2310102", "contact_space_group": "Fm-3m", "spin": "none, so any magnetic order is left out", "terminating_element": "H", "segregated_element": null, "method": "Periodic cells of alternating semiconductor and contact, each with two interfaces and its own orientation of the contact, which takes the strain. The learned potential PET-MAD chose each cell's endings and arrangement. Our DFT code then relaxed all but the semiconductor's middle in r²SCAN (PAW, 480 eV). A barrier joins r²SCAN's Fermi level to the bulk's HSE06 band edges through the electrostatic potential in that middle, with spin–orbit coupling in the valence edge. It and the interface energy are means of the cell's two interfaces. The interface energy is against the bulk semiconductor and the strained contact, whose strain energy is the learned potential's, at the chemical potentials given, which are in the middle of any range that is left free, and against the pure element for any added atoms. That with no reservoir has each cell at the potentials that favour it least, of those that the two crystals allow. A relaxation has settled once its forces are under 0.12 eV/Å and the next step promises under 0.03 eV, or once they are under 0.35 eV/Å and two steps have gained under 0.03 eV.", "check_against_measurements": {"summary": "This method failed its comparison with measurements on such contacts. Against published hole barriers of 38 contacts on bare or terminated diamond, it was 0.62 eV off (root mean square), and 0.31 eV too high on average. The difference between two contacts or terminations was 0.66 eV off, which ties with the 0.67 eV of predicting none. Compounds and interface energies are unchecked. That comparison came before terminated faces were made to keep their order, and a rerun of most of those cases was no better. The calculated gap is 5.30 eV, against a measured 5.47 (as quoted by Baumann and Nemanich, Journal of Applied Physics 83, 2072, 1998). So these values are this method's, and aren't known to be a real contact's.", "properties": {}}, "notes": ["every interface is clean and at 0 K; the search lets the outer 3 to 4 Å of each crystal mix, which for a reactive metal can take up most or all of the contact, as that may be only 11 Å thick", "the search is short and can miss the lowest arrangement, and the barriers have no image lowering or band bending", "the k-mesh is shifted to leave out the zone's centre, so states at a band's very edge aren't sampled; a negative barrier means that the Fermi level lies in the band, and its size is rough", "VASP supplied the band edges' small steps from the k-mesh to the true extrema, and the spin–orbit shift", "each face has one terminating atom for each of its outer atoms, and the search favoured arrangements that keep that layer on it under the contact"], "electron_barrier_eV": 4.47, "hole_barrier_eV": 0.82, "hse06_band_gap_eV": 5.3, "interface_energy_J_per_m2": 2.6, "interface_energy_with_no_reservoir_J_per_m2": 2.94, "values_are": "means over the cells", "cells_without_a_result": 0, "barrier_standard_error_eV": 0.21, "barrier_standard_error_is": "from these cells' scatter", "chemical_potentials_against_the_elements_eV": {"C": 0.0, "Y": -1.74, "B": -0.14}, "cells": [{"contact_face": "(100)", "contact_strains_percent": [-4.9, -4.9], "area_angstrom2": 25.4, "formula": "C80H8B40Y4", "electron_barrier_eV": 4.69, "hole_barrier_eV": 0.61, "interface_energy_J_per_m2": 2.36, "k_mesh": [6, 6, 1], "largest_force_eV_per_angstrom": 0.279, "relaxation_settled": true, "thickest_mixed_layer_angstrom": 0.0, "contact_atoms": 44, "contact_atoms_over_3.6_angstrom_from_the_semiconductors": 44, "structure_from_the_learned_potential": {"lattice_angstrom": [[5.035, 0.0, 0.0], [0.0, 5.035, 0.0], [0.007, -1.265, 35.873]], "species": ["B", "B", "B", "B", "B", "B", "B", "B", "Y", "B", "B", "B", "B", "H", "H", "H", "H", "C", "C", "C", "C", "C", "C", "C", "C", "C", "C", "C", "C", "C", "C", "C", "C", "C", "C", "C", "C", "C", "C", "C", "C", "C", "C", "C", "C", "C", "C", "C", "C", "C", "C", "C", "C", "C", "C", "C", "C", "C", "C", "C", "C", "C", "C", "C", "C", "C", "C", "C", "C", "C", "C", "C", "C", "C", "C", "C", "C", "C", "C", "C", "C", "C", "C", "C", "C", "C", "C", "C", "C", "C", "C", "C", "C", "C", "C", "C", "C", "H", "H", "H", "H", "B", "B", "B", "B", "Y", "B", "B", "B", "B", "B", "B", "B", "B", "B", "B", "B", "Y", "B", "B", "B", "B", "B", "B", "B", "B", "B", "B", "B", "B", "Y", "B"], "cartesian_positions_angstrom": [[0.931, 3.463, -16.055], [4.103, 1.599, -16.056], [0.772, 1.758, -15.976], [4.264, 3.302, -15.971], [3.302, 0.797, -14.826], [1.729, 4.26, -14.822], [1.578, 0.952, -14.744], [3.458, 4.109, -14.742], [5.039, 2.533, -13.523], [2.524, 3.502, -13.438], [4.048, 0.016, -13.43], [2.521, 1.55, -13.432], [0.978, 0.019, -13.434], [0.006, 3.769, -10.713], [2.519, 1.278, -10.716], [5.044, 1.256, -10.715], [2.516, 3.759, -10.711], [2.519, 1.71, -9.714], [0.003, 1.71, -9.715], [5.036, 3.321, -9.711], [2.52, 3.326, -9.711], [3.779, 1.354, -8.905], [1.261, 3.682, -8.904], [3.776, 3.681, -8.902], [1.262, 1.352, -8.905], [3.776, 0.0, -8.092], [1.258, 5.035, -8.096], [3.778, 2.517, -7.914], [1.261, 2.517, -7.915], [2.516, -0.001, -7.167], [5.035, -0.002, -7.167], [2.52, 2.52, -7.061], [0.002, 2.518, -7.062], [2.517, 3.792, -6.223], [-0.002, 3.793, -6.223], [2.518, 1.244, -6.226], [5.034, 1.242, -6.225], [3.775, 3.792, -5.337], [1.259, 1.246, -5.337], [3.776, 1.243, -5.337], [1.258, 3.791, -5.337], [1.259, 2.518, -4.454], [3.778, 2.518, -4.456], [3.777, 5.035, -4.442], [1.258, 0.001, -4.443], [2.518, 2.518, -3.561], [2.518, 0.0, -3.561], [0.0, 2.518, -3.561], [0.0, 0.0, -3.561], [2.518, 3.777, -2.67], [2.518, 1.259, -2.67], [0.0, 3.777, -2.67], [0.0, 1.259, -2.67], [3.777, 1.259, -1.78], [3.777, 3.777, -1.78], [1.259, 1.259, -1.78], [1.259, 3.777, -1.78], [3.777, 2.518, -0.89], [3.777, 5.036, -0.89], [1.259, 2.518, -0.89], [1.259, 5.036, -0.89], [0.0, 0.0, 0.0], [0.0, 2.518, 0.0], [2.518, 0.0, 0.0], [2.518, 2.518, 0.0], [0.0, 1.259, 0.89], [0.0, 3.777, 0.89], [2.518, 1.259, 0.89], [2.518, 3.777, 0.89], [1.259, 3.777, 1.78], [1.259, 1.259, 1.78], [3.777, 3.777, 1.78], [3.777, 1.259, 1.78], [1.259, 0.0, 2.67], [1.259, 2.518, 2.67], [3.777, 0.0, 2.67], [3.777, 2.518, 2.67], [2.518, 2.518, 3.561], [2.518, 0.0, 3.561], [5.036, 2.518, 3.561], [5.036, 0.0, 3.561], [2.518, 3.779, 4.406], [0.001, 3.776, 4.407], [5.036, 1.26, 4.498], [2.521, 1.258, 4.499], [3.776, 3.774, 5.254], [1.261, 3.777, 5.256], [1.261, 1.259, 5.425], [3.778, 1.259, 5.43], [3.774, 4.941, 6.241], [1.259, 4.944, 6.241], [1.262, 2.611, 6.242], [3.775, 2.612, 6.243], [2.519, 2.968, 7.051], [-0.002, 4.585, 7.047], [0.001, 2.966, 7.05], [2.515, 4.58, 7.054], [-0.008, 5.02, 8.044], [2.514, 2.526, 8.055], [0.0, 2.546, 8.057], [2.511, 5.026, 8.058], [3.519, 1.271, 10.782], [1.53, 1.261, 10.783], [0.009, 4.766, 10.786], [5.038, 2.793, 10.785], [2.523, 3.781, 10.875], [4.099, 0.324, 12.094], [0.947, 2.204, 12.096], [0.788, 0.48, 12.181], [4.259, 2.046, 12.185], [1.754, 3.011, 13.325], [3.295, 4.552, 13.325], [1.592, 4.716, 13.408], [3.458, 2.848, 13.412], [0.854, 3.784, 14.684], [2.524, 0.419, 14.684], [2.52, 2.111, 14.685], [0.006, 1.264, 14.683], [4.196, 3.785, 14.684], [3.457, 4.717, 15.961], [1.59, 2.851, 15.961], [3.294, 3.013, 16.044], [1.755, 4.552, 16.048], [4.271, 0.494, 17.183], [0.779, 2.038, 17.183], [4.11, 2.199, 17.262], [0.94, 0.334, 17.267], [3.371, 1.27, 18.544], [0.002, 2.937, 18.543], [0.007, 4.629, 18.545], [2.524, 3.782, 18.548], [1.679, 1.265, 18.544]]}, "structure_relaxed_in_r2scan": {"lattice_angstrom": [[5.035, 0.0, 0.0], [0.0, 5.035, 0.0], [0.006, -1.261, 35.977]], "species": ["B", "B", "B", "B", "B", "B", "B", "B", "Y", "B", "B", "B", "B", "H", "H", "H", "H", "C", "C", "C", "C", "C", "C", "C", "C", "C", "C", "C", "C", "C", "C", "C", "C", "C", "C", "C", "C", "C", "C", "C", "C", "C", "C", "C", "C", "C", "C", "C", "C", "C", "C", "C", "C", "C", "C", "C", "C", "C", "C", "C", "C", "C", "C", "C", "C", "C", "C", "C", "C", "C", "C", "C", "C", "C", "C", "C", "C", "C", "C", "C", "C", "C", "C", "C", "C", "C", "C", "C", "C", "C", "C", "C", "C", "C", "C", "C", "C", "H", "H", "H", "H", "B", "B", "B", "B", "Y", "B", "B", "B", "B", "B", "B", "B", "B", "B", "B", "B", "Y", "B", "B", "B", "B", "B", "B", "B", "B", "B", "B", "B", "B", "Y", "B"], "cartesian_positions_angstrom": [[0.946, 3.472, -16.126], [4.09, 1.581, -16.127], [0.747, 1.779, -16.001], [4.288, 3.274, -16.002], [3.278, 0.768, -14.896], [1.757, 4.283, -14.893], [1.564, 0.962, -14.778], [3.472, 4.091, -14.779], [5.036, 2.527, -13.554], [2.51, 3.494, -13.497], [4.062, 0.02, -13.493], [2.531, 1.554, -13.495], [0.968, -0.0, -13.496], [-0.003, 3.781, -10.718], [2.519, 1.276, -10.722], [5.034, 1.254, -10.716], [2.518, 3.756, -10.72], [2.519, 1.705, -9.717], [-0.001, 1.704, -9.714], [5.034, 3.33, -9.716], [2.516, 3.328, -9.715], [3.775, 1.347, -8.904], [1.258, 3.685, -8.904], [3.774, 3.684, -8.904], [1.26, 1.35, -8.906], [3.775, -0.002, -8.1], [1.26, 5.036, -8.099], [3.78, 2.515, -7.914], [1.256, 2.516, -7.913], [2.518, 0.001, -7.171], [5.034, -0.003, -7.175], [2.518, 2.516, -7.068], [0.0, 2.516, -7.061], [2.516, 3.789, -6.228], [-0.001, 3.79, -6.227], [2.515, 1.246, -6.224], [5.035, 1.241, -6.227], [3.775, 3.79, -5.338], [1.256, 1.242, -5.334], [3.776, 1.242, -5.336], [1.258, 3.792, -5.338], [1.259, 2.519, -4.455], [3.776, 2.517, -4.455], [3.776, 5.032, -4.443], [1.259, -0.002, -4.442], [2.518, 2.518, -3.561], [2.518, 0.0, -3.561], [0.0, 2.518, -3.561], [0.0, 0.0, -3.561], [2.518, 3.777, -2.67], [2.518, 1.259, -2.67], [0.0, 3.777, -2.67], [0.0, 1.259, -2.67], [3.777, 1.259, -1.78], [3.777, 3.777, -1.78], [1.259, 1.259, -1.78], [1.259, 3.777, -1.78], [3.777, 2.518, -0.89], [3.777, 5.036, -0.89], [1.259, 2.518, -0.89], [1.259, 5.036, -0.89], [0.0, 0.0, 0.0], [0.0, 2.518, 0.0], [2.518, 0.0, 0.0], [2.518, 2.518, 0.0], [0.0, 1.259, 0.89], [0.0, 3.777, 0.89], [2.518, 1.259, 0.89], [2.518, 3.777, 0.89], [1.259, 3.777, 1.78], [1.259, 1.259, 1.78], [3.777, 3.777, 1.78], [3.777, 1.259, 1.78], [1.259, 0.0, 2.67], [1.259, 2.518, 2.67], [3.777, 0.0, 2.67], [3.777, 2.518, 2.67], [2.518, 2.518, 3.561], [2.518, 0.0, 3.561], [5.036, 2.518, 3.561], [5.036, 0.0, 3.561], [2.515, 3.776, 4.402], [-0.001, 3.777, 4.405], [5.032, 1.258, 4.502], [2.507, 1.26, 4.5], [3.773, 3.776, 5.249], [1.258, 3.778, 5.252], [1.253, 1.261, 5.435], [3.768, 1.256, 5.426], [3.773, 4.944, 6.238], [1.248, 4.946, 6.241], [1.251, 2.612, 6.243], [3.771, 2.606, 6.236], [2.514, 2.963, 7.05], [-0.008, 4.59, 7.053], [-0.009, 2.966, 7.049], [2.511, 4.591, 7.045], [-0.002, 5.017, 8.058], [2.515, 2.511, 8.051], [-0.01, 2.534, 8.052], [2.51, 5.043, 8.046], [3.495, 1.277, 10.812], [1.556, 1.255, 10.812], [0.016, 4.751, 10.814], [5.03, 2.813, 10.812], [2.523, 3.783, 10.875], [4.087, 0.311, 12.094], [0.961, 2.219, 12.094], [0.766, 0.506, 12.211], [4.283, 2.025, 12.212], [1.777, 3.036, 13.316], [3.27, 4.53, 13.316], [1.578, 4.728, 13.442], [3.47, 2.837, 13.442], [0.842, 3.776, 14.691], [2.531, 0.429, 14.691], [2.517, 2.101, 14.691], [0.006, 1.265, 14.707], [4.205, 3.79, 14.691], [3.497, 4.756, 15.966], [1.551, 2.81, 15.966], [3.226, 3.08, 16.106], [1.821, 4.486, 16.105], [4.339, 0.562, 17.185], [0.709, 1.968, 17.185], [4.068, 2.238, 17.324], [0.979, 0.292, 17.323], [3.36, 1.272, 18.6], [0.0, 2.946, 18.6], [0.013, 4.62, 18.599], [2.523, 3.783, 18.586], [1.686, 1.258, 18.6]]}}, {"contact_face": "(110)", "contact_strains_percent": [0.9, -4.9], "area_angstrom2": 38.0, "formula": "C120H12B62Y6", "electron_barrier_eV": 4.26, "hole_barrier_eV": 1.03, "interface_energy_J_per_m2": 2.84, "k_mesh": [6, 4, 1], "largest_force_eV_per_angstrom": 0.318, "relaxation_settled": true, "thickest_mixed_layer_angstrom": 0.0, "contact_atoms": 68, "contact_atoms_over_3.6_angstrom_from_the_semiconductors": 62, "structure_from_the_learned_potential": {"lattice_angstrom": [[5.035, 0.0, 0.0], [0.0, 7.553, 0.0], [-1.255, -1.263, 35.877]], "species": ["Y", "B", "B", "B", "B", "B", "B", "B", "B", "B", "B", "B", "B", "B", "B", "Y", "H", "H", "H", "H", "H", "H", "C", "C", "C", "C", "C", "C", "C", "C", "C", "C", "C", "C", "C", "C", "C", "C", "C", "C", "C", "C", "C", "C", "C", "C", "C", "C", "C", "C", "C", "C", "C", "C", "C", "C", "C", "C", "C", "C", "C", "C", "C", "C", "C", "C", "C", "C", "C", "C", "C", "C", "C", "C", "C", "C", "C", "C", "C", "C", "C", "C", "C", "C", "C", "C", "C", "C", "C", "C", "C", "C", "C", "C", "C", "C", "C", "C", "C", "C", "C", "C", "C", "C", "C", "C", "C", "C", "C", "C", "C", "C", "C", "C", "C", "C", "C", "C", "C", "C", "C", "C", "C", "C", "C", "C", "C", "C", "C", "C", "C", "C", "C", "C", "C", "C", "C", "C", "C", "C", "C", "C", "H", "H", "H", "H", "H", "H", "Y", "B", "B", "B", "B", "B", "B", "B", "B", "B", "B", "B", "B", "B", "B", "Y", "B", "B", "B", "B", "B", "B", "B", "B", "B", "B", "Y", "B", "B", "B", "B", "B", "B", "B", "B", "B", "B", "B", "B", "Y", "B", "B", "B", "B", "B", "B", "B", "B", "B", "B", "B", "B"], "cartesian_positions_angstrom": [[1.355, 5.063, -12.719], [4.631, 1.283, -12.728], [2.966, 1.276, -12.677], [2.144, 2.602, -11.81], [0.4, 0.166, -11.666], [3.916, 5.051, -11.676], [2.149, -0.036, -11.798], [0.401, 2.384, -11.657], [1.51, 1.28, -10.965], [2.947, 3.734, -10.837], [4.623, 6.465, -10.807], [2.958, 6.378, -10.844], [4.612, 3.637, -10.81], [0.355, 5.048, -10.384], [2.104, 5.06, -10.305], [3.797, 1.271, -9.975], [2.488, 2.549, -8.048], [5.01, 5.03, -8.054], [2.495, 7.512, -8.048], [0.027, 2.558, -8.045], [0.028, 7.498, -8.045], [2.556, 5.035, -8.065], [2.964, 2.522, -7.056], [2.967, 7.553, -7.056], [4.585, 2.517, -7.054], [4.592, -0.001, -7.052], [4.585, 5.033, -7.048], [2.968, 5.034, -7.05], [2.611, 1.261, -6.245], [4.942, 1.261, -6.247], [4.938, 6.291, -6.242], [2.613, 6.292, -6.242], [2.609, 3.781, -6.239], [4.936, 3.775, -6.241], [1.257, 1.262, -5.424], [1.257, 6.297, -5.437], [1.254, 3.771, -5.432], [3.779, 1.261, -5.257], [3.775, 6.297, -5.256], [3.772, 3.775, -5.256], [1.256, 2.522, -4.494], [1.255, 7.551, -4.5], [1.26, 5.035, -4.508], [3.778, 0.002, -4.405], [3.777, 5.035, -4.408], [3.778, 2.518, -4.406], [2.518, 0.0, -3.561], [2.518, 2.518, -3.561], [2.518, 5.036, -3.561], [0.0, 0.0, -3.561], [0.0, 2.518, -3.561], [0.0, 5.036, -3.561], [2.518, 1.259, -2.67], [2.518, 3.777, -2.67], [2.518, 6.294, -2.67], [0.0, 1.259, -2.67], [0.0, 3.777, -2.67], [5.036, 6.294, -2.67], [3.777, 6.294, -1.78], [3.777, 1.259, -1.78], [3.777, 3.777, -1.78], [1.259, 6.294, -1.78], [1.259, 1.259, -1.78], [1.259, 3.777, -1.78], [3.777, 7.553, -0.89], [3.777, 2.518, -0.89], [3.777, 5.036, -0.89], [1.259, 7.553, -0.89], [1.259, 2.518, -0.89], [1.259, 5.036, -0.89], [0.0, 5.036, 0.0], [0.0, 0.0, 0.0], [0.0, 2.518, 0.0], [2.518, 5.036, 0.0], [2.518, 0.0, 0.0], [2.518, 2.518, 0.0], [0.0, 6.294, 0.89], [0.0, 1.259, 0.89], [0.0, 3.777, 0.89], [2.518, 6.294, 0.89], [2.518, 1.259, 0.89], [2.518, 3.777, 0.89], [1.259, 3.777, 1.78], [1.259, 6.294, 1.78], [1.259, 1.259, 1.78], [3.777, 3.777, 1.78], [3.777, 6.294, 1.78], [3.777, 1.259, 1.78], [1.259, 5.036, 2.67], [1.259, 7.553, 2.67], [1.259, 2.518, 2.67], [3.777, 5.036, 2.67], [3.777, 7.553, 2.67], [3.777, 2.518, 2.67], [2.518, 2.518, 3.561], [2.518, 5.036, 3.561], [2.518, 0.0, 3.561], [5.036, 2.518, 3.561], [5.036, 5.036, 3.561], [5.036, 0.0, 3.561], [2.516, 3.777, 4.446], [2.518, 1.259, 4.443], [2.514, 6.294, 4.444], [-0.003, 6.294, 4.452], [0.0, 3.777, 4.455], [-0.004, 1.26, 4.453], [3.762, 6.293, 5.336], [3.762, 3.775, 5.335], [3.761, 1.256, 5.337], [1.267, 6.296, 5.335], [1.272, 3.773, 5.334], [1.271, 1.26, 5.336], [1.274, 5.034, 6.223], [3.762, 2.516, 6.224], [1.271, 7.552, 6.227], [3.762, 7.553, 6.226], [1.275, 2.52, 6.225], [3.76, 5.031, 6.223], [5.033, -0.003, 7.067], [5.036, 2.518, 7.062], [5.035, 5.037, 7.062], [2.517, 0.0, 7.168], [2.519, 5.035, 7.172], [2.517, 2.514, 7.169], [-0.003, 6.292, 7.914], [5.033, 1.261, 7.914], [5.032, 3.777, 7.915], [2.512, 6.296, 8.097], [2.517, 3.774, 8.096], [2.516, 1.258, 8.096], [1.16, 6.297, 8.901], [3.872, 6.296, 8.905], [3.865, 1.254, 8.898], [1.161, 1.249, 8.901], [3.864, 3.772, 8.904], [1.166, 3.771, 8.903], [0.803, 7.546, 9.709], [4.227, 5.028, 9.713], [4.225, 0.006, 9.711], [4.214, 2.512, 9.708], [0.816, 5.033, 9.707], [0.799, 2.514, 9.707], [3.748, 5.059, 10.703], [1.284, 5.068, 10.703], [3.754, 2.483, 10.706], [1.215, -0.018, 10.723], [1.28, 2.468, 10.696], [3.808, 7.568, 10.724], [0.031, 3.793, 12.67], [3.372, 0.014, 12.998], [1.622, 0.024, 13.07], [4.225, 6.246, 13.526], [0.844, 1.433, 13.498], [0.857, 6.158, 13.499], [4.215, 1.34, 13.536], [2.777, 3.794, 13.651], [1.667, 2.686, 14.348], [3.421, 5.111, 14.486], [0.143, 0.017, 14.372], [1.671, 4.908, 14.356], [3.409, 2.472, 14.505], [4.229, 3.797, 15.371], [0.86, 3.794, 15.417], [2.621, 0.008, 15.416], [1.763, 2.472, 16.156], [3.469, 5.114, 16.25], [0.077, 0.016, 16.175], [3.478, 2.483, 16.258], [1.75, 5.106, 16.169], [4.274, 6.296, 17.12], [0.966, 1.261, 17.027], [2.615, 3.794, 17.065], [4.284, 1.299, 17.136], [0.96, 6.319, 17.042], [0.079, 3.796, 17.963], [1.756, 0.02, 18.011], [3.412, 0.015, 17.985], [4.23, 6.321, 18.894], [0.894, 1.343, 18.8], [2.637, 3.795, 18.826], [0.912, 6.257, 18.818], [4.214, 1.258, 18.908], [1.697, 2.553, 19.664], [3.428, 5.11, 19.752], [0.122, 0.018, 19.745], [1.708, 5.043, 19.676], [3.412, 2.471, 19.767], [2.596, 0.015, 20.609], [4.271, 3.793, 20.561], [0.892, 3.796, 20.588], [1.764, 2.512, 21.436], [3.475, 5.047, 21.527], [0.098, 0.017, 21.506], [3.481, 2.549, 21.54], [1.754, 5.067, 21.451], [4.264, 6.258, 22.399], [0.956, 1.328, 22.314], [2.596, 3.797, 22.394], [4.275, 1.339, 22.409], [0.947, 6.25, 22.318]]}, "structure_relaxed_in_r2scan": {"lattice_angstrom": [[5.035, 0.0, 0.0], [0.0, 7.553, 0.0], [-1.237, -1.26, 36.165]], "species": ["Y", "B", "B", "B", "B", "B", "B", "B", "B", "B", "B", "B", "B", "B", "B", "Y", "H", "H", "H", "H", "H", "H", "C", "C", "C", "C", "C", "C", "C", "C", "C", "C", "C", "C", "C", "C", "C", "C", "C", "C", "C", "C", "C", "C", "C", "C", "C", "C", "C", "C", "C", "C", "C", "C", "C", "C", "C", "C", "C", "C", "C", "C", "C", "C", "C", "C", "C", "C", "C", "C", "C", "C", "C", "C", "C", "C", "C", "C", "C", "C", "C", "C", "C", "C", "C", "C", "C", "C", "C", "C", "C", "C", "C", "C", "C", "C", "C", "C", "C", "C", "C", "C", "C", "C", "C", "C", "C", "C", "C", "C", "C", "C", "C", "C", "C", "C", "C", "C", "C", "C", "C", "C", "C", "C", "C", "C", "C", "C", "C", "C", "C", "C", "C", "C", "C", "C", "C", "C", "C", "C", "C", "C", "H", "H", "H", "H", "H", "H", "Y", "B", "B", "B", "B", "B", "B", "B", "B", "B", "B", "B", "B", "B", "B", "Y", "B", "B", "B", "B", "B", "B", "B", "B", "B", "B", "Y", "B", "B", "B", "B", "B", "B", "B", "B", "B", "B", "B", "B", "Y", "B", "B", "B", "B", "B", "B", "B", "B", "B", "B", "B", "B"], "cartesian_positions_angstrom": [[1.292, 5.049, -12.862], [4.626, 1.268, -12.902], [2.985, 1.276, -12.904], [2.14, 2.459, -11.909], [0.437, 0.089, -11.908], [3.813, 5.049, -11.808], [2.202, 0.122, -11.849], [0.376, 2.418, -11.847], [1.292, 1.272, -10.969], [2.897, 3.666, -11.007], [4.717, 6.433, -11.007], [2.988, 6.453, -10.957], [4.626, 3.642, -10.955], [0.306, 5.008, -10.471], [2.273, 5.089, -10.469], [3.806, 1.272, -10.116], [2.5, 2.542, -8.05], [5.006, 5.036, -8.065], [2.501, 7.525, -8.054], [0.023, 2.546, -8.053], [0.022, 7.523, -8.056], [2.552, 5.035, -8.06], [2.964, 2.515, -7.052], [2.963, 7.552, -7.056], [4.592, 2.518, -7.056], [4.592, -0.002, -7.058], [4.589, 5.036, -7.056], [2.969, 5.035, -7.051], [2.606, 1.256, -6.244], [4.946, 1.257, -6.246], [4.945, 6.292, -6.243], [2.608, 6.292, -6.242], [2.609, 3.778, -6.242], [4.944, 3.78, -6.243], [1.258, 1.259, -5.43], [1.259, 6.293, -5.431], [1.259, 3.775, -5.433], [3.777, 1.259, -5.256], [3.777, 6.296, -5.255], [3.777, 3.775, -5.254], [1.259, 2.518, -4.502], [1.259, 7.552, -4.503], [1.259, 5.034, -4.502], [3.776, -0.0, -4.405], [3.777, 5.036, -4.405], [3.776, 2.517, -4.405], [2.518, 0.0, -3.561], [2.518, 2.518, -3.561], [2.518, 5.036, -3.561], [0.0, 0.0, -3.561], [0.0, 2.518, -3.561], [0.0, 5.036, -3.561], [2.518, 1.259, -2.67], [2.518, 3.777, -2.67], [2.518, 6.294, -2.67], [0.0, 1.259, -2.67], [0.0, 3.777, -2.67], [5.036, 6.294, -2.67], [3.777, 6.294, -1.78], [3.777, 1.259, -1.78], [3.777, 3.777, -1.78], [1.259, 6.294, -1.78], [1.259, 1.259, -1.78], [1.259, 3.777, -1.78], [3.777, 7.553, -0.89], [3.777, 2.518, -0.89], [3.777, 5.036, -0.89], [1.259, 7.553, -0.89], [1.259, 2.518, -0.89], [1.259, 5.036, -0.89], [0.0, 5.036, 0.0], [0.0, 0.0, 0.0], [0.0, 2.518, 0.0], [2.518, 5.036, 0.0], [2.518, 0.0, 0.0], [2.518, 2.518, 0.0], [0.0, 6.294, 0.89], [0.0, 1.259, 0.89], [0.0, 3.777, 0.89], [2.518, 6.294, 0.89], [2.518, 1.259, 0.89], [2.518, 3.777, 0.89], [1.259, 3.777, 1.78], [1.259, 6.294, 1.78], [1.259, 1.259, 1.78], [3.777, 3.777, 1.78], [3.777, 6.294, 1.78], [3.777, 1.259, 1.78], [1.259, 5.036, 2.67], [1.259, 7.553, 2.67], [1.259, 2.518, 2.67], [3.777, 5.036, 2.67], [3.777, 7.553, 2.67], [3.777, 2.518, 2.67], [2.518, 2.518, 3.561], [2.518, 5.036, 3.561], [2.518, 0.0, 3.561], [5.036, 2.518, 3.561], [5.036, 5.036, 3.561], [5.036, 0.0, 3.561], [2.516, 3.777, 4.445], [2.517, 1.259, 4.445], [2.516, 6.294, 4.446], [-0.0, 6.294, 4.456], [-0.0, 3.777, 4.455], [0.0, 1.259, 4.456], [3.761, 6.294, 5.34], [3.761, 3.776, 5.339], [3.762, 1.259, 5.341], [1.272, 6.295, 5.343], [1.272, 3.777, 5.342], [1.274, 1.26, 5.342], [1.272, 5.035, 6.232], [3.761, 2.518, 6.23], [1.273, 7.554, 6.232], [3.763, 7.553, 6.23], [1.273, 2.519, 6.232], [3.76, 5.034, 6.229], [5.035, 0.0, 7.069], [5.034, 2.519, 7.067], [5.032, 5.035, 7.068], [2.518, 0.0, 7.176], [2.518, 5.034, 7.179], [2.518, 2.515, 7.178], [0.001, 6.292, 7.918], [5.038, 1.262, 7.918], [5.035, 3.777, 7.921], [2.514, 6.294, 8.103], [2.513, 3.774, 8.104], [2.516, 1.258, 8.106], [1.166, 6.3, 8.913], [3.866, 6.294, 8.907], [3.87, 1.258, 8.908], [1.167, 1.254, 8.914], [3.864, 3.779, 8.91], [1.166, 3.777, 8.916], [0.813, 7.553, 9.73], [4.222, 5.036, 9.724], [4.231, -0.002, 9.712], [4.226, 2.521, 9.718], [0.813, 5.038, 9.725], [0.817, 2.516, 9.727], [3.757, 5.063, 10.721], [1.283, 5.068, 10.721], [3.762, 2.494, 10.716], [1.23, 0.001, 10.738], [1.285, 2.484, 10.723], [3.816, 7.551, 10.721], [0.053, 3.79, 12.742], [3.525, -0.062, 13.094], [1.62, 0.088, 13.096], [4.303, 6.16, 13.562], [0.843, 1.418, 13.562], [0.986, 6.199, 13.654], [4.16, 1.384, 13.646], [2.558, 3.792, 13.61], [1.644, 2.633, 14.468], [3.498, 4.936, 14.459], [0.056, 0.013, 14.435], [1.741, 5.002, 14.56], [3.403, 2.59, 14.543], [4.266, 3.782, 15.518], [0.872, 3.796, 15.512], [2.569, 0.016, 15.496], [1.742, 2.468, 16.269], [3.389, 5.118, 16.259], [0.059, 0.014, 16.246], [3.45, 2.486, 16.338], [1.683, 5.086, 16.347], [4.193, 6.344, 17.133], [0.94, 1.246, 17.145], [2.574, 3.789, 17.189], [4.25, 1.267, 17.206], [0.88, 6.3, 17.22], [0.055, 3.786, 18.075], [1.753, 0.014, 18.103], [3.388, 0.012, 18.11], [4.27, 6.269, 18.923], [0.883, 1.302, 18.936], [2.57, 3.789, 18.928], [0.948, 6.311, 19.003], [4.203, 1.274, 18.993], [1.687, 2.523, 19.801], [3.465, 5.049, 19.792], [0.05, 0.013, 19.867], [1.752, 5.087, 19.864], [3.402, 2.497, 19.856], [2.571, 0.014, 20.716], [4.274, 3.788, 20.682], [0.874, 3.79, 20.676], [1.731, 2.538, 21.589], [3.409, 5.048, 21.579], [0.054, 0.013, 21.606], [3.459, 2.562, 21.645], [1.682, 5.01, 21.651], [4.21, 6.26, 22.458], [0.928, 1.322, 22.46], [2.577, 3.789, 22.548], [4.257, 1.337, 22.515], [0.881, 6.238, 22.516]]}}], "notes_on_the_results": {"notes": ["the search could add or remove atoms at the chemical potentials given, as if from a reservoir, and the interface energy includes what that gained; had the two crystals been their only source, with pure elements left over, the same cells would give 2.94 J/m², or less if those elements reacted in turn"]}, "run_times": ["structure search with the learned potential PET-MAD, 2 runs (132 to 200 atoms): 1,069 to 1,140 s each on 16 vCPUs (AMD EPYC).", "r²SCAN relaxation in our DFT code, 2 runs (132 to 200 atoms): 148 to 438 s each on 16 vCPUs (AMD EPYC).", "r²SCAN single point in our DFT code, 2 runs (132 to 200 atoms): 356 to 469 s each on 16 vCPUs (AMD EPYC, Intel Xeon)."]}